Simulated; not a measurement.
{"formula": "Cu2AgZn3", "space_group": "P4/mmm", "property": "orbital make-up of the electronic states", "method": {"name": "r²SCAN, with Löwdin's projections of the states", "program": "our DFT code", "known_error": "In our tests on 61 crystals, our DFT code and VASP agreed within 0.05 eV on a centre and 1 point on a share nine times in ten, but another choice of orbitals often changes a share by 10 to 60% of itself, and typically moves a centre by 0.1 eV, or by 0.3 for an early metal's d and 0.7 for a metal's p."}, "notes": ["Our DFT code projects the states on free atoms' orbitals, made orthogonal by Löwdin's method, and our own script averages over energy, so counts and shares are approximate.", "A shell's centre is the mean energy of the middle 80% of its filled states, over all its element's atoms, and its marks are the means around their 10% and 90% points. Its count includes its share of the bonds, so a formally empty shell has one too.", "In our tests against measurement (in arXiv:1505.05245 and arXiv:2007.11150), r²SCAN put the d states of Zn and Cd 1.6 to 3.2 eV too high.", "Energies are from the Fermi level, and states are counted down to −12 eV, or −17 for Zn 3d. A shell may have gaps between its marks, so its centre is a mean and needn't be a level. Weight in a distant band can pull a mark far out, and the centre too.", "Densities of states are of both spins, and are converged to about 5%, except beside narrow peaks and in dips. Those at the Fermi level are averaged over about 0.1 eV, so beside a steep edge they take in its tail."], "caution": "Some of these results are doubtful; see the notes after them.", "values": {"filled_shells": {"Cu 3d": {"electrons_per_atom": 9.8, "centre_eV": -3.43, "lower_mark_eV": -4.6, "upper_mark_eV": -2.7}, "Ag 4d": {"electrons_per_atom": 9.9, "centre_eV": -5.4, "lower_mark_eV": -6.9, "upper_mark_eV": -4.3}, "Zn 3d": {"electrons_per_atom": 10.0, "centre_eV": -7.78, "lower_mark_eV": -8.2, "upper_mark_eV": -7.1}}, "states_at_the_fermi_level_per_eV_per_atom": 0.25, "mean_states_per_eV_per_atom_in_ranges_from_the_fermi_level": {"−1.5 to 0 eV": 0.28, "−0.3 to 0 eV": 0.25, "0 to 0.3 eV": 0.23, "0 to 1.5 eV": 0.19}, "shares_at_the_fermi_level_percent": {"Cu 3d": 9, "Ag 4d": 2, "Zn 3d": 1, "the rest": 87}, "states_at_the_fermi_level_per_eV_per_atom_of_its_element": {"Cu 3d": 0.07, "Ag 4d": 0.038, "Zn 3d": 0.006}}, "structure": {"cell": {"a": 2.941, "c": 9.336}, "sites": [["Cu", "2g", 0, 0, 0.3464], ["Ag", "1a", 0, 0, 0], ["Zn", "1d", 0.5, 0.5, 0.5], ["Zn", "2h", 0.5, 0.5, 0.1923]], "relaxed_in": "r²SCAN", "starting_structure": "a calculated one from the Alexandria database"}, "ground_state": {"method": "r²SCAN", "program": "our DFT code", "energy_above_hull_meV_per_atom": 22, "magnetic_order": "none"}, "notes_on_the_results": {"notes": ["Within 1.5 eV of the Fermi level the density of states, per eV and atom and averaged over about 0.1 eV, is highest (0.35) at the lower end of that range. Within 1.5 eV of the Fermi level it is lowest (0.16) at the upper end of that range.", "The rest of the states lies in shells that aren't named, such as most elements' outer s, or in no orbital, as between the atoms. At the Fermi level it is so large that the named shells are a poor description. Most metals' empty p shells aren't projected on, so their neighbours' counts and shares take in part of that weight."]}, "run_times": {"this_property": ["Our DFT code, r²SCAN single point with density of states (6 atoms, 576 k-points, 3,388-point k-mesh for the density of states): 38 s on 4 vCPUs (AMD EPYC)."]}}